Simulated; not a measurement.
{"formula": "Dy6FeSb2", "space_group": "P-62m", "property": "Bader charges", "method": {"name": "r²SCAN+rVV10, with Bader's analysis of the density", "program": "our DFT code", "known_error": "In our tests on ten compounds of lanthanides with 4f in the core, our DFT code's charge on the lanthanide was 0.03 to 0.08 e higher than VASP's, and no other element's differed by more."}, "notes": ["Sites are numbered by element in the order of the structure's list, and are given only where an element's atoms differ by 0.05 e or more.", "A Bader charge is not an oxidation state: in a salt it's usually smaller, and in an alloy it also counts how the atoms share the space.", "Our own script averages the atoms' charges, and gives any maximum of the density on a bond between two like atoms of a non-metal or metalloid to those atoms.", "Electrons between the atoms, as in an electride, count as an atom's unless the density has a maximum there.", "The values leave out spin–orbit coupling.", "The remaining notes are on the crystal's structure and ground state.", "Dy is calculated as trivalent, with its 4f electrons held in the core, so their moment and levels are left out. Its PAW file is pslibrary's, regenerated with an added f projector that was set by agreement with VASP.", "r²SCAN puts the magnetic metals Cr, Fe and Co too low in energy beside many of their compounds, so one that has been made can seem unstable, most of all where that element is among its competing phases.", "The ground state's values with spin–orbit coupling are our DFT code's without it, plus the changes that VASP finds in r²SCAN, since our DFT code can't add it with our PAW files that hold 4f electrons in the core.", "r²SCAN+rVV10 can give a metal moments that are too large, or that the real one lacks, and can choose the wrong order."], "caution": "The crystal's structure or ground state is in some doubt; see the notes after the results.", "structure": {"cell": {"a": 8.176, "c": 4.123}, "sites": [["Dy", "3f", 0.4035, 0, 0], ["Dy", "3g", 0.7623, 0, 0.5], ["Fe", "1a", 0, 0, 0], ["Sb", "2d", "1/3", "2/3", 0.5]], "relaxed_in": "r²SCAN+rVV10", "starting_structure": "a measured one from the Crystallography Open Database"}, "values": {"mean_charges_e": {"Dy": 1.07, "Fe": -2.42, "Sb": -2.0}, "charges_of_unlike_sites_e": {"Dy1": 1.19, "Dy2": 0.94}, "mean_basin_volumes_Å3": {"Dy": 21.5, "Fe": 31.6, "Sb": 39.0}}, "ground_state": {"method": "r²SCAN+rVV10", "program": "our DFT code", "energy_above_hull_meV_per_atom": 20, "magnetic_order_without_4f_moments": "ferrimagnetic", "kind_of_order_is_decided_in_this_method": false}, "notes_on_the_results": {"notes": ["The remaining notes are on the crystal's structure and ground state.", "The magnetic order is undecided, since the lowest states are too close to rank with confidence.", "Its lanthanide's own metal may have a lower magnetic order or stacking than we have counted, which could raise the energy above the hull slightly."]}, "run_times": {"this_property": ["Our DFT code, r²SCAN+rVV10 single point with Bader charges (9 atoms, 576 k-points, spin-polarised): 64 s on 16 vCPUs (AMD EPYC)."]}}